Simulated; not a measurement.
{"formula": "Cu4Au3", "space_group": "Immm", "property": "relaxed structure and formation energy", "method": {"name": "r²SCAN", "program": "our DFT code", "known_error": "On alloys and other crystals with few anions or none in our tests, it missed measured formation enthalpies by 0.05 eV per atom and volumes by 1.5% on average. Its competing phases and elements may have used one too. Put on one zero, their energies agreed within 0.13 meV per atom in nine of ten, but about one magnetic run in fifty ended in another state."}, "notes": ["A learned potential took the relaxation's first steps, and DFT finished it. No distortion of lower symmetry was looked for, except any that an order of spins or orbitals brings, so the crystal may be unstable against one.", "The values with spin–orbit coupling rest on a further run, with no atom moved. All the others leave it out. In our tests on six compounds, our DFT code and VASP differed by 0.01 eV per atom on average in the coupling's effect on the formation energy.", "The hull is built from a list of measured and predicted phases of these elements, in the same method. Most of those were relaxed by a learned potential and then loosely by DFT, which in a few left the potential's cell as it was.", "In our tests the cohesive energies of 22 transition metals missed by 0.4 eV per atom on average, and a compound carries its elements' errors in proportion.", "The states at the Fermi level are averaged over about 0.1 eV.", "A label such as Cu1 counts that element's sites, in the structure's order.", "The formation energy is relative to fcc Cu and fcc Au.", "Our list of phases has no other structure of this formula, so none was compared."], "structure": {"cell": {"a": 2.785, "b": 3.594, "c": 19.749}, "sites": [["Cu", "4i", 0, 0, 0.281], ["Cu", "4i", 0, 0, 0.4267], ["Au", "2a", 0, 0, 0], ["Au", "4i", 0, 0, 0.1468]], "relaxed_in": "r²SCAN", "before_relaxation": {"source": "a calculated one from the Alexandria database", "space_group": "Immm", "cell": {"a": 2.811, "b": 3.719, "c": 19.652}, "sites": [["Cu", "4i", 0, 0, 0.2822], ["Cu", "4i", 0, 0, 0.4269], ["Au", "2a", 0, 0, 0], ["Au", "4i", 0, 0, 0.1468]]}}, "values": {"formation_energy_eV_per_atom": -0.047, "energy_above_hull_meV_per_atom": 4, "cohesive_energy_eV_per_atom": 3.74, "band_gap_eV": 0.0, "states_at_fermi_level_per_eV_per_atom": 0.28, "unenhanced_sommerfeld_coefficient_mJ_per_K2_per_mol_of_atoms": 0.65, "density_g_per_cm3": 14.2, "volume_Å3_per_atom": 14.12, "magnetic_order": "none", "formation_energy_with_spin_orbit_eV_per_atom": -0.06, "band_gap_with_spin_orbit_eV": 0.0, "states_at_fermi_level_with_spin_orbit_per_eV_per_atom": 0.27, "dimensions_of_bonding": 3, "is_polar": false, "nearest_neighbours_Å": {"Cu–Cu": 2.58, "Cu–Au": 2.65}, "neighbours": {"Cu1": "7 Cu (4 at 2.58, 2 at 2.78 and 1 at 2.88 Å) and 5 Au (1 at 2.65 and 4 at 2.68 Å) [cuboctahedron]", "Cu2": "8 Au (4 at 2.69 and 4 at 2.70 Å) and 4 Cu (2 at 2.78, 1 at 2.88 and 1 at 2.89 Å) [cuboctahedron]", "Au1": "8 Cu at 2.69 Å and 4 Au (2 at 2.78 and 2 at 2.90 Å) [cuboctahedron]", "Au2": "9 Cu (1 at 2.65, 4 at 2.68 and 4 at 2.70 Å) and 3 Au (2 at 2.78 and 1 at 2.90 Å) [cuboctahedron]"}, "lowest_mixture_of_other_formulas": [{"formula": "CuAu", "space_group": "P4/mmm", "share_of_atoms": 0.714, "formation_energy_eV_per_atom": -0.055, "structure_is_from": "the Materials Project"}, {"formula": "Cu3Au", "space_group": "Pm-3m", "share_of_atoms": 0.286, "formation_energy_eV_per_atom": -0.041, "structure_is_from": "the Materials Project"}], "energy_above_that_mixture_meV_per_atom": 4}, "notes_on_the_results": {"notes": ["The relaxed crystal is itself among the listed phases, one from Alexandria.", "No lower state came from starting with parallel spins."]}, "run_times": {"relaxation_and_ground_state": ["The learned potential PET-MAD, first guess at the structure, which DFT may not use (7 atoms): 16 s on 4 vCPUs (AMD EPYC).", "Our DFT code, r²SCAN single point, 5 runs (7 atoms): from 9 s (320 k-points, light settings) to 22 s (880 k-points) on 4 vCPUs (AMD EPYC), summing to 71 s.", "Our DFT code, r²SCAN relaxation, 2 runs (7 atoms): 11 s (392 k-points, 6 steps) and 13 s (880 k-points, 5 steps) on 16 vCPUs (AMD EPYC).", "Our DFT code, r²SCAN single point with band energies (7 atoms, 480 k-points, bands at 398 k-points): 15 s on 16 vCPUs (AMD EPYC).", "Our DFT code, r²SCAN single point with density of states (7 atoms, 288 k-points, 2,304-point k-mesh for the density of states): 11 s on 16 vCPUs (AMD EPYC).", "Our DFT code, r²SCAN+SOC single point with density of states (7 atoms, 288 k-points, 2,304-point k-mesh for the density of states): 35 s on 16 vCPUs (AMD EPYC).", "Together these used 28 vCPU-minutes."]}}